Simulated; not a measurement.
{"material": "Ni(111) on Y₂O₃(110) (bixbyite structure)", "family": "metal films on oxides and halides", "design": {"metal": "Ni(111)", "substrate": "Y2O3(110)"}, "interface": "Ni(111) on Y₂O₃(110) (bixbyite structure)", "metal_structure": "fcc", "model": "A clean film on a clean face, at 0 K. It is strained to a common cell with at least six of its atoms to a layer, and never to a smaller one or a multiple of that, even where the two lattices match, so it usually meets the face at many different sites. The work of adhesion is the work to part them, or twice the metal's surface energy if that is less. The contact angle follows from it by the Young–Dupré equation.", "method": "r²SCAN+rVV10 with PAW at 450 eV, in the DFT code. The learned potential PET-MAD searched for the face's reconstruction and the film's placing, and DFT relaxed the lowest that it found, with the ceramic's lower half held and the film's outer layers rigid. There is no dipole correction. Each material's crystal and surface energy, and an insulator's band edges, were calculated once beforehand, and aren't among this design's timed runs.", "check_against_measurements": {"summary": "The work of adhesion was compared with published wetting, mostly read at second hand (Harding 1970, Ogino 1973, Li 1992, Gladkikh 2015, and others). Nearly all is of liquid drops, whose works were divided by 0.78, the median ratio of the liquids' measured tensions to the calculated surface energies. On 46 pairs, changes were 0.73 J/m² off, against 0.84 for predicting none, but changes of substrate alone were no better than predicting none, and Fe, Co and Ni on silica came out about 1 J/m² too low. So the least change is supported only for a change of metal. A single contact angle, fitted to all pairs, does better, at 0.60. Pairs that reacted in the laboratory were left out, though some are allowed here, such as Ti on MgO. The angle was not scored, and the height and the barrier are unchecked. Three pairs that were found later, on Y₂O₃ and BaTiO₃, were missed by 0.4 to 0.6 J/m², and leave those figures nearly as they are. Only 16 of the listed crystals were compared, so the rest are unchecked, as are films of Sb, Bi and compounds.", "properties": {"work of adhesion": {"bar": "missed, with an error in a change of 0.73 J/m² where at most 0.45 was allowed, and 73% of signs right where 80% were needed", "least_change_taken_as_resolved": "0.8 J/m²"}}, "failed": {"a work of adhesion's change between two substrates": "an error in a change of 0.68 J/m², against a bar of 0.45 and 0.60 for predicting no change"}}, "warnings": ["The pair was screened for reactions by a potential with no spin, which can miss this metal's.", "To fit the cell, the film is strained by over 7% in one direction, far more than a thick film would hold. The work to part is that strained film's, while the metal's surface energy, which sets the contact angle and caps the work of adhesion, is the unstrained one."], "work_of_adhesion_J_per_m2": 1.53, "work_to_part_J_per_m2": 1.53, "work_to_part_before_sides_relax_J_per_m2": 2.24, "work_to_part_by_PET_MAD_J_per_m2": 1.22, "contact_angle_degrees": 112, "metal_surface_energy_J_per_m2": 2.47, "ceramic_surface_energy_mean_of_both_faces_J_per_m2": 1.51, "first_layer_above_highest_ceramic_atom_angstrom": 2.21, "first_layer_to_nearest_ceramic_atom": {"Ni–O": {"least_angstrom": 1.92, "mean_angstrom": 2.8}, "Ni–Y": {"least_angstrom": 2.64, "mean_angstrom": 3.07}}, "in_the_top_angstrom_of_a_cell_of_the_bare_face": "6 O and 4 Y", "area_angstrom2": 79.2, "film_principal_strains": [0.0384, -0.0839], "angle_as_laid_between_film_shortest_in_plane_bond_and_face_shortest_repeat_degrees": 0.0, "k_mesh": [3, 3, 1], "electron_barrier_with_HSE06_edges_eV": 2.43, "ceramic_HSE06_gap_on_its_mesh_eV": 5.69, "barrier_range_over_the_middle_atoms_eV": 0.34, "barrier_definition": "The bulk's HSE06 conduction edge, lined up on the electrostatic potential at the slab's middle atoms, less the slab's r²SCAN+rVV10 Fermi level. The range is the span of those atoms' line-ups. That span is between single sites of a thin, relaxed slab, and isn't the mean's error. In 173 test designs the innermost atoms alone moved the mean by at most about 0.25 eV.", "bulk_HSE06_and_r2SCAN_edges_seconds_on_16_CPUs": 275, "structure_relaxed_by_PET_MAD": {"cell_angstrom": [[-3.055, 8.641, 0.0], [-9.165, 0.0, 0.0], [0.0, 0.0, 32.744]], "elements": ["O", "Y", "O", "O", "Y", "Y", "O", "O", "Y", "O", "Y", "O", "O", "O", "Y", "Y", "O", "O", "O", "Y", "O", "Y", "O", "O", "Y", "Y", "O", "O", "Y", "O", "Y", "O", "O", "O", "Y", "Y", "O", "O", "O", "Y", "O", "Y", "O", "O", "Y", "Y", "O", "O", "Y", "O", "Y", "O", "O", "O", "Y", "Y", "O", "O", "O", "Y", "O", "Y", "O", "O", "Y", "Y", "O", "O", "Y", "O", "Y", "O", "O", "O", "Y", "Y", "O", "O", "O", "Y", "Ni", "Ni", "Ni", "Ni", "Ni", "Ni", "Ni", "Ni", "Ni", "Ni", "Ni", "Ni", "Ni", "Ni", "Ni", "Ni", "Ni", "Ni", "Ni", "Ni", "Ni", "Ni", "Ni", "Ni", "Ni", "Ni", "Ni", "Ni", "Ni", "Ni", "Ni", "Ni", "Ni", "Ni", "Ni", "Ni", "Ni", "Ni", "Ni", "Ni", "Ni", "Ni", "Ni", "Ni", "Ni", "Ni", "Ni", "Ni", "Ni", "Ni", "Ni", "Ni", "Ni", "Ni", "Ni", "Ni", "Ni", "Ni", "Ni", "Ni", "Ni", "Ni", "Ni", "Ni"], "positions_angstrom": [[-3.92, 4.39, 5.5], [-7.374, 8.434, 5.7], [-6.876, 6.312, 5.565], [-9.703, 2.736, 5.732], [-4.6, 6.423, 5.876], [-7.662, 2.129, 5.909], [-5.504, 1.663, 5.784], [-2.401, 6.682, 6.081], [-1.822, 4.477, 6.059], [-5.33, 8.624, 6.123], [-4.784, 3.307, 7.224], [-8.303, 0.817, 7.447], [-8.297, 7.821, 7.514], [-7.094, 3.423, 7.501], [-7.466, 5.655, 7.609], [-1.335, 1.385, 7.526], [-9.658, 5.267, 7.75], [-5.146, 5.54, 7.792], [-2.595, 3.245, 7.749], [-10.524, 7.386, 7.859], [-2.322, 0.101, 9.156], [-7.428, 2.013, 9.287], [-5.114, 2.201, 9.238], [-2.597, 6.333, 9.424], [-4.58, 0.002, 9.524], [-1.542, 4.313, 9.504], [-9.64, 2.306, 9.548], [-7.107, 6.431, 9.734], [-4.792, 6.62, 9.734], [-9.907, 8.563, 9.817], [-1.72, 1.218, 11.097], [-9.642, 5.394, 11.198], [-7.105, 3.055, 11.22], [-2.582, 3.374, 11.29], [-10.891, 7.281, 11.364], [-4.781, 2.96, 11.364], [-5.115, 5.175, 11.445], [-3.914, 0.801, 11.519], [-3.914, 7.835, 11.528], [-7.44, 5.26, 11.606], [-6.945, -0.002, 12.942], [-10.494, 4.183, 12.984], [-0.709, 1.925, 12.995], [-6.838, 6.796, 13.186], [-7.625, 2.16, 13.244], [-4.579, 6.472, 13.234], [-2.327, 6.161, 13.33], [-5.365, 2.389, 13.495], [-4.76, 0.138, 13.522], [-8.31, 4.317, 13.593], [-10.882, 7.707, 14.868], [-5.263, 5.122, 14.984], [-2.208, 3.513, 14.942], [-4.055, 7.782, 15.044], [-1.325, 1.351, 15.07], [-7.451, 5.694, 15.138], [-3.52, 0.915, 15.278], [-8.134, 1.278, 15.279], [-8.692, 7.574, 15.351], [-4.369, 3.078, 15.35], [-8.408, 4.434, 16.75], [-4.43, 6.329, 16.751], [-11.27, 6.498, 16.712], [-5.56, 2.006, 16.965], [-1.502, 4.33, 16.95], [-7.661, 8.59, 17.157], [-6.603, 6.616, 17.13], [-0.949, 2.159, 17.138], [-7.758, 2.319, 17.239], [-3.745, 4.244, 17.318], [-7.846, 5.514, 18.695], [-3.495, 1.08, 18.862], [-4.122, 7.403, 18.731], [-8.772, 7.589, 18.863], [-4.658, 2.978, 18.806], [-10.972, 7.199, 18.789], [-8.156, 0.813, 18.789], [-10.096, 5.084, 18.998], [-6.785, 3.541, 18.986], [-1.283, 0.94, 18.88], [-8.617, 9.725, 21.27], [-6.784, 7.401, 21.301], [-8.681, 13.927, 21.29], [-7.514, 11.803, 21.454], [-10.864, 9.664, 20.662], [-9.074, 7.486, 20.88], [-11.002, 13.939, 21.418], [-9.824, 11.864, 20.86], [-13.082, 9.536, 21.445], [-11.476, 7.501, 21.434], [-13.263, 13.849, 20.888], [-12.109, 11.736, 21.165], [-6.336, 9.642, 20.873], [-13.678, 7.269, 20.634], [-15.536, 13.879, 21.22], [-14.373, 11.698, 21.243], [-8.783, 10.829, 23.282], [-7.525, 8.682, 23.189], [-6.177, 6.438, 23.309], [-7.814, 13.034, 23.341], [-11.042, 10.71, 22.971], [-9.826, 8.604, 23.046], [-8.468, 6.576, 23.224], [-10.097, 12.854, 23.224], [-13.333, 10.849, 23.311], [-12.09, 8.659, 23.366], [-10.722, 6.393, 23.244], [-12.401, 13.005, 23.184], [-15.616, 10.734, 23.208], [-14.413, 8.601, 23.09], [-13.053, 6.555, 23.1], [-14.706, 12.93, 23.239], [-9.052, 12.131, 25.242], [-7.715, 9.971, 25.242], [-6.379, 7.81, 25.242], [-5.042, 5.65, 25.242], [-11.343, 12.131, 25.242], [-10.006, 9.971, 25.242], [-8.67, 7.81, 25.242], [-7.333, 5.65, 25.242], [-13.634, 12.131, 25.242], [-12.298, 9.971, 25.242], [-10.961, 7.81, 25.242], [-9.625, 5.65, 25.242], [-15.926, 12.131, 25.242], [-14.589, 9.971, 25.242], [-13.252, 7.81, 25.242], [-11.916, 5.65, 25.242], [-8.797, 9.251, 27.244], [-7.461, 7.09, 27.244], [-9.179, 13.571, 27.244], [-7.842, 11.411, 27.244], [-11.088, 9.251, 27.244], [-9.752, 7.09, 27.244], [-11.47, 13.571, 27.244], [-10.134, 11.411, 27.244], [-13.38, 9.251, 27.244], [-12.043, 7.09, 27.244], [-13.762, 13.571, 27.244], [-12.425, 11.411, 27.244], [-6.506, 9.251, 27.244], [-14.334, 7.09, 27.244], [-16.053, 13.571, 27.244], [-14.716, 11.411, 27.244]]}, "structure_relaxed_by_DFT": {"cell_angstrom": [[-3.055, 8.641, 0.0], [-9.165, 0.0, 0.0], [0.0, 0.0, 32.744]], "elements": ["O", "Y", "O", "O", "Y", "Y", "O", "O", "Y", "O", "Y", "O", "O", "O", "Y", "Y", "O", "O", "O", "Y", "O", "Y", "O", "O", "Y", "Y", "O", "O", "Y", "O", "Y", "O", "O", "O", "Y", "Y", "O", "O", "O", "Y", "O", "Y", "O", "O", "Y", "Y", "O", "O", "Y", "O", "Y", "O", "O", "O", "Y", "Y", "O", "O", "O", "Y", "O", "Y", "O", "O", "Y", "Y", "O", "O", "Y", "O", "Y", "O", "O", "O", "Y", "Y", "O", "O", "O", "Y", "Ni", "Ni", "Ni", "Ni", "Ni", "Ni", "Ni", "Ni", "Ni", "Ni", "Ni", "Ni", "Ni", "Ni", "Ni", "Ni", "Ni", "Ni", "Ni", "Ni", "Ni", "Ni", "Ni", "Ni", "Ni", "Ni", "Ni", "Ni", "Ni", "Ni", "Ni", "Ni", "Ni", "Ni", "Ni", "Ni", "Ni", "Ni", "Ni", "Ni", "Ni", "Ni", "Ni", "Ni", "Ni", "Ni", "Ni", "Ni", "Ni", "Ni", "Ni", "Ni", "Ni", "Ni", "Ni", "Ni", "Ni", "Ni", "Ni", "Ni", "Ni", "Ni", "Ni", "Ni"], "positions_angstrom": [[-3.92, 4.39, 5.5], [-7.374, 8.434, 5.7], [-6.876, 6.312, 5.565], [-9.703, 2.736, 5.732], [-4.6, 6.423, 5.876], [-7.662, 2.129, 5.909], [-5.504, 1.663, 5.784], [-2.401, 6.682, 6.081], [-1.822, 4.477, 6.059], [-5.33, 8.624, 6.123], [-4.784, 3.307, 7.224], [-8.303, 0.817, 7.447], [-8.297, 7.821, 7.514], [-7.094, 3.423, 7.501], [-7.466, 5.655, 7.609], [-1.335, 1.385, 7.526], [-9.658, 5.267, 7.75], [-5.146, 5.54, 7.792], [-2.595, 3.245, 7.749], [-10.524, 7.386, 7.859], [-2.322, 0.101, 9.156], [-7.428, 2.013, 9.287], [-5.114, 2.201, 9.238], [-2.597, 6.333, 9.424], [-4.58, 0.002, 9.524], [-1.542, 4.313, 9.504], [-9.64, 2.306, 9.548], [-7.107, 6.431, 9.734], [-4.792, 6.62, 9.734], [-9.907, 8.563, 9.817], [-1.72, 1.218, 11.097], [-9.642, 5.394, 11.198], [-7.105, 3.055, 11.22], [-2.582, 3.374, 11.29], [-10.891, 7.281, 11.364], [-4.781, 2.96, 11.364], [-5.115, 5.175, 11.445], [-3.914, 0.801, 11.519], [-3.914, 7.835, 11.528], [-7.44, 5.26, 11.606], [-6.952, 0.002, 12.925], [-10.495, 4.182, 12.976], [-0.71, 1.926, 12.98], [-6.843, 6.801, 13.168], [-7.631, 2.162, 13.238], [-4.583, 6.472, 13.228], [-2.329, 6.16, 13.318], [-5.372, 2.386, 13.481], [-4.769, 0.139, 13.519], [-8.311, 4.317, 13.576], [-10.893, 7.714, 14.851], [-5.272, 5.115, 14.957], [-2.22, 3.505, 14.913], [-4.066, 7.784, 15.022], [-1.333, 1.351, 15.054], [-7.457, 5.7, 15.121], [-3.527, 0.914, 15.258], [-8.148, 1.277, 15.259], [-8.705, 7.574, 15.327], [-4.375, 3.073, 15.336], [-8.427, 4.438, 16.706], [-4.446, 6.326, 16.722], [-11.286, 6.493, 16.671], [-5.57, 2.003, 16.937], [-1.516, 4.328, 16.922], [-7.67, 8.588, 17.144], [-6.62, 6.607, 17.097], [-0.958, 2.16, 17.111], [-7.766, 2.323, 17.219], [-3.762, 4.239, 17.292], [-7.876, 5.51, 18.647], [-3.495, 1.091, 18.814], [-4.142, 7.422, 18.665], [-8.803, 7.57, 18.816], [-4.681, 2.977, 18.773], [-10.996, 7.198, 18.736], [-8.167, 0.8, 18.736], [-10.119, 5.082, 18.935], [-6.801, 3.556, 18.936], [-1.28, 0.943, 18.845], [-8.618, 9.698, 21.309], [-6.874, 7.359, 21.375], [-8.761, 13.898, 21.334], [-7.546, 11.777, 21.447], [-10.866, 9.61, 20.66], [-9.157, 7.436, 20.881], [-11.092, 13.9, 21.425], [-9.853, 11.822, 20.858], [-13.091, 9.507, 21.452], [-11.56, 7.46, 21.456], [-13.34, 13.79, 20.847], [-12.131, 11.686, 21.238], [-6.341, 9.588, 20.855], [-13.765, 7.252, 20.606], [-15.608, 13.866, 21.268], [-14.408, 11.661, 21.288], [-8.798, 10.83, 23.31], [-7.532, 8.678, 23.257], [-6.147, 6.441, 23.366], [-7.824, 13.014, 23.368], [-11.07, 10.73, 23.084], [-9.83, 8.617, 23.036], [-8.445, 6.55, 23.274], [-10.107, 12.879, 23.258], [-13.362, 10.832, 23.344], [-12.091, 8.653, 23.398], [-10.705, 6.399, 23.275], [-12.412, 12.995, 23.229], [-15.641, 10.738, 23.236], [-14.408, 8.6, 23.127], [-13.027, 6.526, 23.183], [-14.708, 12.922, 23.28], [-9.014, 12.154, 25.292], [-7.677, 9.993, 25.292], [-6.34, 7.833, 25.292], [-5.004, 5.673, 25.292], [-11.305, 12.154, 25.292], [-9.968, 9.993, 25.292], [-8.632, 7.833, 25.292], [-7.295, 5.673, 25.292], [-13.596, 12.154, 25.292], [-12.26, 9.993, 25.292], [-10.923, 7.833, 25.292], [-9.586, 5.673, 25.292], [-15.888, 12.154, 25.292], [-14.551, 9.993, 25.292], [-13.214, 7.833, 25.292], [-11.878, 5.673, 25.292], [-8.759, 9.273, 27.294], [-7.422, 7.113, 27.294], [-9.141, 13.594, 27.294], [-7.804, 11.434, 27.294], [-11.05, 9.273, 27.294], [-9.714, 7.113, 27.294], [-11.432, 13.594, 27.294], [-10.096, 11.434, 27.294], [-13.342, 9.273, 27.294], [-12.005, 7.113, 27.294], [-13.724, 13.594, 27.294], [-12.387, 11.434, 27.294], [-6.468, 9.273, 27.294], [-14.296, 7.113, 27.294], [-16.015, 13.594, 27.294], [-14.678, 11.434, 27.294]]}, "run_times": ["search of a film's placings with PET-MAD (144 atoms): 149 s on 16 vCPUs (AMD EPYC).", "r²SCAN+rVV10 relaxation of a slab (144 atoms): 1,021 s on 60 vCPUs (AMD EPYC).", "r²SCAN+rVV10 relaxation of a slab, 4 runs (64 to 80 atoms): 43 to 2,831 s each on 16 vCPUs (AMD EPYC, Intel Xeon).", "r²SCAN+rVV10 levels of a slab (144 atoms): 156 s on 60 vCPUs (AMD EPYC)."]}